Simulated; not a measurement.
{"formula": "V", "space_group": "Pmma", "property": "surface energy and work function", "of": {"face": "(2 1 0)", "termination": "V, with V at 2.15 Å beneath it as cut"}, "method": {"name": "r²SCAN on a slab", "program": "dft", "known_error": "In our r²SCAN tests, work functions were 0.2 eV too low on average and up to 0.7 (37 faces of 16 crystals), and five elements' mean surface energies within 21% of measurement; compounds' are untested."}, "notes": ["The surface stress is rough: in our test on one face of a metal, it went from 0.8 to 1.9 N/m with the mesh and the thickness.", "The cut breaks 56.1 V–V (2.45 to 3.26 Å) bonds per nm², for the two new faces together.", "The slab is bare and stoichiometric. A learned potential (PET-OMat) chose its cut and starting positions, from which r²SCAN relaxed it, with its middle held. A reconstruction may have been missed, and no other thickness was tried."], "caution": "Some of these results are doubtful; see the notes after them.", "values": {"surface_energy_J_per_m2": 2.57, "work_function_eV": 4.83, "tensile_surface_stress_averaged_over_directions_N_per_m": 2.3, "outer_atoms_move_out_from_slab_middle_A": {"V": -0.1}}, "measured": ["Measured on V (bcc, Im-3m): mean surface energy 2.5 J/m².", "Measured on V (Im-3m): work function 4.3 eV (bulk).", "Measured on V (Im-3m): work function 4.44 eV (contact potential).", "Measured on V (Im-3m): work function 4.3 eV."], "structure": {"cell": {"a": 4.898, "b": 4.458, "c": 2.451}, "sites": [["V", "2a", 0, 0, 0], ["V", "2f", 0.25, 0.5, 0.4379]], "relaxed_in": "r²SCAN", "starting_structure": "a calculated one from the Alexandria database", "slab": {"atoms": 24, "thickness_A": 12.9, "surface_cell": {"a": 2.45, "b": 10.17, "gamma": 90.0}}}, "ground_state": {"method": "r²SCAN", "program": "dft", "energy_above_hull_meV_per_atom": 74, "magnetic_order": "none"}, "notes_on_the_results": {"notes": ["Relaxed in a learned potential, the crystal itself gains a little by distorting, which may have lowered this surface energy by up to 0.12 J/m².", "The remaining notes are on the crystal's structure and ground state.", "The crystal's relaxation began in space group Pbcm with 8 atoms in the primitive cell, and ended within 0.03 Å of the higher symmetry of space group Pmma.", "The crystal lies 74 meV per atom above another structure of this formula, a measured one (COD 4302557) in space group Im-3m."]}, "run_times": {"this_property": ["The learned potential PET-OMat, first guess at the structure, which DFT may not use (8 atoms): 13 s on 4 vCPUs (Intel Xeon).", "The learned potential PET-OMat, screening and relaxations of candidate slabs, 4 runs (at most 112 atoms): from 27 s (1 face) to 6.3 min (13 faces) on 16 vCPUs, summing to 8.4 min.", "r²SCAN relaxation in a fixed cell, 4 runs (cell with vacuum): from 31 s (24 atoms, 60 k-points, 7 steps) to 2.6 min (32 atoms, 45 k-points, 7 steps) on 16 vCPUs, summing to 6.5 min.", "r²SCAN single point, 7 runs: from 11 s (8 atoms, 2,300 k-points) to 91 s (32 atoms, 115 k-points, cell with vacuum) on 16 vCPUs, summing to 5.6 min.", "Together these used 5.5 vCPU-hours.", "These runs were for 4 cuts of its faces together."]}}